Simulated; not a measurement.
{"formula": "Nb14RuPt", "space_group": "Cmmm", "property": "Mössbauer parameters", "of": {"nucleus": "99Ru"}, "method": {"name": "r²SCAN", "program": "dft", "known_error": "In our tests its isomer shifts missed 11 measured ones by 0.06 mm/s on average, of a range of 1.9."}, "notes": ["The parameters are for atoms at rest. Velocities are for the γ ray of 89.4 keV. The coupling is eQVzz, for the excited level's tabulated quadrupole moment Q of +231 mb (Stone, IAEA, INDC(NDS)-0833, 2021).", "The isomer shift is against Ru metal, from the density at the nucleus by a straight line that is fitted to the measured shifts of 11 sites. Four of those are complex ions, which we calculated in salts of our own choice. We haven't compared this nucleus's calculated couplings with measured ones.", "Spin–orbit coupling is left out, which can move the gradients at and beside Pt. In our tests it moved some heavy elements' by next to nothing, and Bi's in Bi₂Se₃ by over half."], "values": {"sites": {"Ru": {"isomer_shift_mm_per_s": 0.05, "quadrupole_coupling_mm_per_s": 0.96, "Vzz_1e21_V_per_m2": 12.4, "asymmetry": 0.33, "Vzz_axis": "along a"}}}, "structure": {"cell": {"a": 6.565, "b": 9.311, "c": 9.139}, "sites": [["Nb", "2a", 0, 0, 0], ["Nb", "2b", 0.5, 0, 0], ["Nb", "4e", 0.25, 0.25, 0], ["Nb", "4f", 0.25, 0.25, 0.5], ["Nb", "8n", 0, 0.2484, 0.2551], ["Nb", "8o", 0.2562, 0, 0.2564], ["Ru", "2c", 0.5, 0, 0.5], ["Pt", "2d", 0, 0, 0.5]], "relaxed_in": "r²SCAN", "starting_structure": "a calculated one from the Alexandria database"}, "ground_state": {"method": "r²SCAN", "program": "dft", "energy_above_hull_meV_per_atom": 32, "magnetic_order": "none"}, "notes_on_the_results": {"notes": ["By Löwdin's projections, Ru's d orbitals hold 7.29 electrons, and dxy + dx²−y² − (dxz + dyz)/2 − dz² is +0.02, with z along the axis of Vzz. These counts move charge from anions to cations, so they compare only between sites with like neighbours, and to about 0.03 electron. A positive imbalance makes Vzz more positive, but uneven p orbitals, which aren't counted, often outweigh it."]}, "run_times": {"this_property": ["r²SCAN single point with electric field gradients, 2 runs (16 atoms): 11 s (360 k-points) and 22 s (847 k-points) on 16 vCPUs (AMD EPYC).", "r²SCAN single point (16 atoms, 800 k-points): 35 s on 16 vCPUs (AMD EPYC).", "Together these used 18 vCPU-minutes."]}}